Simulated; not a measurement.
{"compound": "Mg2(C10H18N2P)4", "formula": "C40H72Mg2N8P4", "g_per_mol": 837.6, "ligands_with_charges_guessed_from_their_bond_lengths": {"C10H18N2P": "CC(C)(C)c1n[n-]c(C(C)(C)C)p1, bound 2 by 2 N, 2 by 2 N to 2 metal atoms"}, "crystal": "The start is a measured structure (at 293 K, Liu et al., 2014, doi:10.1021/om500621s; COD 4084511). Some of its sites were disordered, and only one of each was kept. As it's used here, it's in P2_1/c and is made of molecules, with 2 C40H72Mg2N8P4 in a primitive cell.", "method": "Plane-wave PAW DFT in VASP 6.6.1, at 520 eV, without spin–orbit coupling. rev-vdW-DF2 relaxed the crystal, with its cell and in its starting symmetry unless a mode at Γ proved clearly unstable, and the free molecule. r²SCAN-D4, r²SCAN+rVV10 and, in all but the dearest crystals, PBE0-D4 are single points on those structures. The compound is taken to stay this crystal and to evaporate whole: melting, other crystal forms, the loss of a ligand and decomposition weren't calculated, so a value doesn't show that it can be sublimed. Each molecule is in a cube that keeps it over 9 Å from its images, with a dipole correction. The crystal's k-mesh is 2×2×1 for its energies, in a primitive cell of 9.9×12.9×18.7 Å, and repeats over at least 10.5 Å for its relaxation. PBE0's exact exchange is cut off at 7 Å in both phases. No other size of molecule was tried in the vapour. Its vibrations weren't calculated, so it has no vapour pressure, and the crystal's stability is untested.", "known_errors": ["In a check against measurements, rev-vdW-DF2 met our marks for enthalpies and temperatures, but missed our mark for changes between like compounds. They're mostly halides, carbonyls, cyclopentadienyls and β-diketonates, with no amide or alkoxide. Some vibrations, single points and gases' shapes were redone after its first scores.", "On 69 measured crystals the enthalpy's mean error was 13% in rev-vdW-DF2, 13% in r²SCAN-D4, 19% in r²SCAN+rVV10 and 11% in PBE0-D4, with biases of +8%, +3%, +17% and +3%. Part of that is the measurements', as two of one compound differ by 13% on average, in the 39 that have several. In rev-vdW-DF2 the change between 92 like pairs was off by 14 kJ/mol (81% of its mean size), with the right sign in 40 of the 53 changes of 10 kJ/mol or more.", "On 29, the kelvins at which a measured pressure is reached were off by 8%, 12%, 8% and 12%, in that order of methods, and the pressures by a mean 1.0, 1.6, 1.0 and 1.7 powers of ten. For the 16 metal-organics, hypothetical packings included, log10 of the calculated pressure over the measured one averaged +1.2, +1.9, +0.1 and +2.4, and 9 M(acac)3's entropies of sublimation were 12 to 20% too high, which r²SCAN+rVV10's high enthalpies offset.", "Hypothetical packings were off by 24% in 25 enthalpies and 15% in 6 temperatures, in rev-vdW-DF2. The worst temperature, ZrBr4's, was off by -44%.", "A second DFT program, our DFT code, repeated 44 early crystals' static energies on the same structures. It differed by a mean 1.5% in r²SCAN+rVV10, but was always lower in rev-vdW-DF2: by 4 to 7% for compounds with carbon, and by up to 18% for halides.", "In small crystals, 680 eV (six tested) or finer grids (five) moved the static energies by 0.6% at most. Another 3 Å on the least vacuum and the mesh's least repeat (eleven) moved them by up to 0.3%, or 2% in SbI3. A larger cell for the vibrations moved six crystals' entropies by up to 1.6%, and their lowest optical modes by up to 7%, but in 39 whose first cell had forces of over 0.04 eV/Å it moved the entropy by up to 6%, and in 17 of those a low mode by 10 to 58%. ", "For a random 30 early molecules of over 35 atoms, a longer search of the gas's shapes, from another seed, gained at most 0.6 kJ/mol (0.3% of the static energy). "], "spin": {"net_unpaired_electrons": "0", "about": "No other spin of the crystal's own molecule was calculated. The monomer's spin was chosen separately."}, "sublimation": [{"change": "Mg2(C10H18N2P)4, crystal → Mg2(C10H18N2P)4, gas", "static_energy_kJ_per_mol": {"rev-vdW-DF2": 224.1, "r²SCAN-D4": 192.1, "r²SCAN+rVV10": 226.1, "PBE0-D4": 191.2, "range": "34.9 kJ/mol, 17% of their mean size"}, "enthalpy_at_298_K_kJ_per_mol_guessed_as_2RT_less": {"rev-vdW-DF2": 219.1, "r²SCAN-D4": 187.2, "r²SCAN+rVV10": 221.1, "PBE0-D4": 186.2, "range": "34.9 kJ/mol, 17% of their mean size"}}, {"change": "1/2 Mg2(C10H18N2P)4, crystal → MgC20H36N4P2 (the monomer), gas", "static_energy_kJ_per_mol": {"rev-vdW-DF2": 221.6, "r²SCAN-D4": 208.5, "r²SCAN+rVV10": 228.3, "PBE0-D4": 210.8, "range": "19.8 kJ/mol, 9% of their mean size"}, "enthalpy_at_298_K_kJ_per_mol_guessed_as_2RT_less": {"rev-vdW-DF2": 216.6, "r²SCAN-D4": 203.6, "r²SCAN+rVV10": 223.3, "PBE0-D4": 205.9, "range": "19.7 kJ/mol, 9% of their mean size"}}], "parts_of_the_first_static_energy_kJ_per_mol": {"parting_the_rigid_molecules_in_rev-vdW-DF2": 232.5, "their_relaxing_in_the_gas_in_rev-vdW-DF2": -8.4, "the_D4_term_of_r²SCAN-D4": 139.7, "the_D4_term_of_PBE0-D4": 212.6}, "in_rev-vdW-DF2": {"mean_bonds_Å": {"measured": {"Mg–N": 2.054}, "relaxed_crystal": {"Mg–N": 2.067}, "gas": {"Mg–N": 2.06}}, "crystal": {"density_g_per_cm3": 1.163, "short_contacts_between_molecules_Å": {"C···H": 2.8, "P···H": 2.93, "H···H": 2.26}, "space_group": "P2_1/c", "hall_symbol": "-P 2ybc", "cell_Å_and_degrees": [9.941, 12.912, 18.663, 90.0, 93.33, 90.0], "fractional_sites": "P 0.8314 0.6927 0.7190; P 0.8272 0.3267 0.4339; Mg 0.5576 0.4845 0.5885; N 0.6787 0.6052 0.6191; N 0.6792 0.5376 0.6767; N 0.6289 0.4008 0.5041; N 0.3675 0.5391 0.5570; C 0.7516 0.6905 0.6321; C 0.7534 0.5719 0.7340; C 0.7227 0.3257 0.5067; C 0.2688 0.5671 0.5990; C 0.7803 0.7241 0.5018; C 0.8587 0.8560 0.5938; C 0.6112 0.8251 0.5690; C 0.7538 0.3952 0.7926; C 0.6332 0.5452 0.8455; C 0.8852 0.5415 0.8505; C 0.8626 0.2723 0.6155; C 0.6109 0.2586 0.6153; C 0.7396 0.1385 0.5394; C 0.3493 0.4227 0.6825; C 0.1036 0.4610 0.6611; C 0.2544 0.5863 0.7311; C 0.7516 0.7736 0.5745; C 0.7572 0.5129 0.8046; C 0.7330 0.2498 0.5689; C 0.2456 0.5093 0.6680; H 0.8796 0.6856 0.5050; H 0.7800 0.7839 0.4596; H 0.7039 0.6652 0.4864; H 0.8378 0.8954 0.6444; H 0.8593 0.9152 0.5511; H 0.9600 0.8215 0.6002; H 0.5319 0.7675 0.5558; H 0.6072 0.8855 0.5270; H 0.5889 0.8619 0.6204; H 0.8405 0.3692 0.7631; H 0.6607 0.3711 0.7622; H 0.7574 0.3545 0.8446; H 0.5388 0.5254 0.8146; H 0.6338 0.6293 0.8553; H 0.6335 0.5050 0.8978; H 0.8872 0.5004 0.9024; H 0.8896 0.6254 0.8615; H 0.9765 0.5201 0.8232; H 0.9519 0.2624 0.5839; H 0.8721 0.2193 0.6618; H 0.8623 0.3524 0.6358; H 0.6151 0.3304 0.6478; H 0.6123 0.1954 0.6548; H 0.5150 0.2542 0.5828; H 0.6484 0.1192 0.5056; H 0.7489 0.0828 0.5842; H 0.8277 0.1287 0.5068; H 0.4513 0.4544 0.6957; H 0.3236 0.3769 0.7297; H 0.3504 0.3679 0.6372; H 0.0842 0.4160 0.7097; H 0.0255 0.5213 0.6537; H 0.0948 0.4082 0.6148; H 0.3536 0.6249 0.7349; H 0.1759 0.6463 0.7243; H 0.2403 0.5452 0.7821"}, "gas": {"Mg2(C10H18N2P)4": {"search": "The learned potential OrbMol-v2 relaxed 40 shaken starts, with any groups turned, and no other isomer tried. DFT relaxed the shape that it has in the crystal's start, and the potential's lowest. The second ended lower, by 3.0 kJ/mol.", "ligand_atoms_at_bonding_distance": "Mg has 4 N (×2)", "dipole_D": 0.78, "structure_Å": "P 0.046 3.475 4.503; P -0.067 -3.962 -4.081; P -0.134 -3.092 2.680; P 0.142 3.260 -2.826; Mg -0.962 1.060 0.937; Mg 0.972 -0.825 -1.141; N 0.100 2.003 2.368; N -1.187 2.507 2.422; N -0.102 -2.055 -2.323; N 1.205 -2.101 -2.774; N -0.662 -0.964 1.260; N -0.609 1.491 -1.055; N 0.558 -1.415 0.801; N 0.727 1.222 -1.298; C 0.874 2.399 3.378; C -1.386 3.303 3.483; C -0.899 -2.960 -2.892; C 1.397 -3.048 -3.704; C -1.162 -1.735 2.239; C -1.072 2.515 -1.792; C 0.978 -2.515 1.446; C 1.272 2.072 -2.185; C 3.096 2.597 4.530; C 2.984 1.984 2.099; C 2.203 0.351 3.845; C -3.886 3.005 3.502; C -2.853 5.120 2.620; C -2.807 4.621 5.075; C -2.970 -1.649 -2.389; C -3.156 -3.961 -3.347; C -2.346 -3.644 -0.990; C 2.988 -2.012 -5.314; C 3.876 -3.233 -3.305; C 2.811 -4.508 -5.174; C -2.181 -0.638 4.232; C -3.348 -0.488 2.007; C -3.260 -2.670 3.213; C -3.272 2.207 -0.586; C -3.196 2.472 -3.072; C -2.669 4.430 -1.580; C 3.230 -2.219 0.339; C 2.983 -3.714 2.322; C 1.963 -4.383 0.120; C 3.443 3.227 -1.869; C 2.951 2.053 -4.040; C 3.399 0.728 -1.959; C 2.287 1.845 3.465; C -2.724 4.000 3.673; C -2.340 -3.054 -2.417; C 2.759 -3.205 -4.363; C -2.479 -1.379 2.909; C -2.541 2.904 -1.742; C 2.281 -3.194 1.054; C 2.754 2.005 -2.514; H 3.175 3.668 4.287; H 4.115 2.181 4.594; H 2.629 2.506 5.523; H 2.424 1.448 1.317; H 4.006 1.570 2.149; H 3.053 3.043 1.802; H 1.707 0.223 4.820; H 3.216 -0.084 3.914; H 1.630 -0.215 3.095; H -3.802 2.176 4.223; H -3.906 2.580 2.488; H -4.847 3.516 3.674; H -2.811 4.706 1.602; H -2.035 5.850 2.725; H -3.812 5.652 2.739; H -3.772 5.137 5.202; H -2.003 5.358 5.235; H -2.721 3.851 5.857; H -2.973 -1.203 -3.397; H -4.012 -1.705 -2.031; H -2.404 -0.979 -1.724; H -2.736 -4.979 -3.379; H -4.195 -4.032 -2.989; H -3.170 -3.566 -4.375; H -1.771 -3.010 -0.299; H -3.381 -3.722 -0.614; H -1.899 -4.651 -0.982; H 2.203 -1.973 -6.086; H 2.969 -1.062 -4.761; H 3.966 -2.103 -5.816; H 3.918 -2.291 -2.739; H 3.721 -4.058 -2.591; H 4.853 -3.378 -3.793; H 3.795 -4.608 -5.660; H 2.655 -5.385 -4.527; H 2.040 -4.522 -5.959; H -1.603 -1.282 4.912; H -3.124 -0.361 4.734; H -1.601 0.282 4.058; H -2.969 0.550 1.959; H -4.358 -0.391 2.436; H -3.442 -0.902 0.991; H -2.678 -3.342 3.863; H -3.498 -3.216 2.286; H -4.202 -2.428 3.730; H -2.871 2.528 0.393; H -4.337 2.486 -0.590; H -3.224 1.109 -0.680; H -4.266 2.737 -3.070; H -2.715 2.973 -3.926; H -3.105 1.385 -3.219; H -2.179 4.772 -0.656; H -2.201 4.956 -2.426; H -3.732 4.721 -1.541; H 2.906 -2.006 -0.696; H 4.225 -2.680 0.226; H 3.348 -1.277 0.899; H 3.913 -4.238 2.049; H 2.341 -4.422 2.868; H 3.233 -2.886 3.004; H 1.437 -4.052 -0.790; H 1.325 -5.117 0.635; H 2.896 -4.887 -0.185; H 3.305 3.224 -0.776; H 4.524 3.209 -2.085; H 3.025 4.165 -2.263; H 2.439 1.212 -4.532; H 2.546 2.986 -4.460; H 4.024 2.003 -4.288; H 2.973 -0.175 -2.433; H 4.477 0.718 -2.188; H 3.301 0.669 -0.861"}, "MgC20H36N4P2 (the monomer)": {"search": "The learned potential OrbMol-v2 relaxed 40 shaken starts, with its groups turned and its ligands swung about the metal. DFT relaxed the shape that it has in the crystal's start, and the potential's lowest. They ended within 0.3 kJ/mol.", "net_unpaired_electrons": 0, "ligand_atoms_at_bonding_distance": "Mg has 4 N", "dipole_D": 0.03, "structure_Å": "P 3.129 -0.250 -3.054; P -3.129 0.250 3.054; Mg 0.000 0.000 0.000; N 0.958 0.289 -1.735; N 1.725 -0.504 -0.884; N -1.095 0.727 1.511; N -1.588 -0.512 1.107; C 1.547 0.518 -2.911; C 2.891 -0.873 -1.420; C -1.787 1.263 2.519; C -2.651 -0.909 1.812; C -0.516 0.707 -4.305; C 0.566 2.771 -3.352; C 1.679 1.510 -5.210; C 4.221 -1.003 0.690; C 3.125 -3.066 -0.251; C 5.104 -2.052 -1.409; C 0.080 2.526 3.593; C -2.294 3.047 4.207; C -1.434 3.665 1.935; C -2.257 -3.370 1.667; C -3.785 -2.230 0.022; C -4.489 -2.505 2.412; C 0.826 1.371 -3.942; C 3.833 -1.744 -0.605; C -1.364 2.618 3.064; C -3.295 -2.245 1.483; H -0.354 -0.300 -4.720; H -1.048 1.311 -5.058; H -1.164 0.613 -3.420; H 0.052 3.406 -4.091; H 1.513 3.260 -3.074; H -0.065 2.711 -2.452; H 1.880 0.528 -5.666; H 2.646 1.989 -4.991; H 1.151 2.129 -5.952; H 4.721 -0.049 0.459; H 4.911 -1.620 1.288; H 3.333 -0.786 1.303; H 2.221 -2.883 0.349; H 3.800 -3.714 0.333; H 2.829 -3.607 -1.163; H 4.867 -2.589 -2.340; H 5.782 -2.683 -0.813; H 5.642 -1.129 -1.675; H 0.155 1.775 4.396; H 0.399 3.500 3.999; H 0.779 2.242 2.792; H -3.337 3.131 3.864; H -1.981 4.029 4.597; H -2.265 2.325 5.038; H -0.759 3.401 1.107; H -1.139 4.656 2.317; H -2.457 3.739 1.534; H -1.885 -3.392 2.704; H -1.396 -3.229 0.997; H -2.712 -4.348 1.442; H -2.948 -2.069 -0.675; H -4.521 -1.426 -0.135; H -4.262 -3.191 -0.229; H -4.951 -3.475 2.168; H -5.257 -1.723 2.303; H -4.176 -2.531 3.467"}}}, "run_times": ["r²SCAN single point on a molecule, to choose its spin, in VASP (126 atoms): 232 s on 32 vCPUs (AMD EPYC).", "rev-vdW-DF2 relaxation of a crystal and its cell in VASP (252 atoms): 3,025 s on 32 vCPUs (AMD EPYC).", "single points on a crystal, up to r²SCAN+rVV10, in VASP (252 atoms): 1,459 s on 32 vCPUs (Intel Xeon).", "single points on a crystal, up to PBE0, in VASP (252 atoms): 6,338 s on 32 vCPUs (AMD EPYC).", "rev-vdW-DF2 single point on a molecule in its crystal's shape, in VASP (126 atoms): 320 s on 32 vCPUs (AMD EPYC).", "a search of a molecule's shapes, with the learned potential OrbMol-v2, 4 runs (63 to 126 atoms): 86 to 911 s each on 8 vCPUs (AMD EPYC, Intel Xeon).", "rev-vdW-DF2 relaxation of a molecule in VASP, 2 runs (126 atoms): 3,008 to 3,721 s each on 32 vCPUs (Intel Xeon).", "single points on a molecule, up to r²SCAN+rVV10, in VASP (126 atoms): 1,270 s on 32 vCPUs (Intel Xeon).", "single points on a molecule, up to PBE0, in VASP (126 atoms): 5,689 s on 32 vCPUs (AMD EPYC).", "r²SCAN single point on a molecule, to choose its spin, in VASP (63 atoms): 70 s on 16 vCPUs (AMD EPYC).", "rev-vdW-DF2 relaxation of a molecule in VASP, 2 runs (63 atoms): 1,109 to 4,356 s each on 16 vCPUs (AMD EPYC).", "single points on a molecule, up to r²SCAN+rVV10, in VASP (63 atoms): 600 s on 16 vCPUs (AMD EPYC).", "single points on a molecule, up to PBE0, in VASP (63 atoms): 1,263 s on 16 vCPUs (AMD EPYC)."]}